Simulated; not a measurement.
{"formula": "K2IrBr2Cl4", "space_group": "I4/mmm", "property": "relaxed structure and formation energy", "method": {"name": "r²SCAN+rVV10", "program": "Our DFT code, and our DFT code for spin–orbit coupling, in r²SCAN's locally collinear form"}, "notes": ["A learned potential took the relaxation's first steps, and DFT finished it. No distortion of lower symmetry was looked for, except any that an order of spins or orbitals brings, so the crystal may be unstable against one.", "The values with spin–orbit coupling rest on a further run, with no atom moved and the spins started along c. All the others leave it out. In our tests on six compounds, our DFT code and VASP differed by 0.01 eV per atom on average in the coupling's effect on the formation energy.", "The hull is built from a list of measured and predicted phases of these elements, in the same method. Most of those were relaxed by a learned potential and then loosely by DFT, which in a few left the potential's cell as it was.", "In our tests the cohesive energies of 22 transition metals missed by 0.4 eV per atom on average, and a compound carries its elements' errors in proportion.", "The states at the Fermi level are averaged over about 0.1 eV.", "The formation energy is relative to bcc K, fcc Ir, solid Br₂ and Cl₂ molecules.", "Our list of phases has no other structure of this formula, so none was compared.", "Without a U, r²SCAN+rVV10 can turn an insulating oxide or halide with moments into a metal.", "The magnetic orders were compared without spin–orbit coupling, which is strong on Ir, and can change which is lowest.", "r²SCAN+rVV10 can give a metal moments that are too large, or that the real one lacks, and can choose the wrong order."], "caution": "Some of these results are doubtful; see the notes after them.", "structure": {"cell": {"a": 6.923, "c": 9.828}, "sites": [["K", "4d", 0, 0.5, 0.25], ["Ir", "2a", 0, 0, 0], ["Br", "4e", 0, 0, 0.2508], ["Cl", "8h", 0.2376, 0.2376, 0]], "relaxed_in": "r²SCAN+rVV10", "before_relaxation": {"source": "a calculated one from the Alexandria database", "space_group": "I4/mmm", "cell": {"a": 7.181, "c": 10.118}, "sites": [["K", "4d", 0, 0.5, 0.25], ["Ir", "2a", 0, 0, 0], ["Br", "4e", 0, 0, 0.2464], ["Cl", "8h", 0.2309, 0.2309, 0]]}}, "values": {"formation_energy_eV_per_atom": -1.344, "energy_above_hull_meV_per_atom": 7, "cohesive_energy_eV_per_atom": 3.31, "band_gap_eV": 0.0, "states_at_fermi_level_per_eV_per_atom": 0.55, "unenhanced_sommerfeld_coefficient_mJ_per_K2_per_mol_of_atoms": 1.3, "density_g_per_cm3": 4.03, "volume_Å3_per_atom": 26.17, "magnetic_order": "ferromagnetic", "kind_of_order_is_decided_in_this_method": true, "net_moment_μB_per_formula_unit": 1.0, "formation_energy_with_spin_orbit_eV_per_atom": -1.368, "band_gap_with_spin_orbit_eV": 0.0, "states_at_fermi_level_with_spin_orbit_per_eV_per_atom": 0.09, "dimensions_of_bonding": 3, "is_polar": false, "nearest_neighbours_Å": {"Ir–Cl": 2.33, "Ir–Br": 2.46, "K–Br": 3.46}, "neighbours": {"K": "4 Br at 3.46 Å and 8 Cl at 3.47 Å [KBr₄Cl₈ cuboctahedron]", "Ir": "4 Cl at 2.33 Å and 2 Br at 2.46 Å [IrCl₄Br₂ octahedron]", "Br": "1 Ir at 2.46 Å and 4 K at 3.46 Å", "Cl": "1 Ir at 2.33 Å and 4 K at 3.47 Å"}, "lowest_mixture_of_other_formulas": [{"formula": "K2IrCl6", "space_group": "Fm-3m", "share_of_atoms": 0.667, "formation_energy_eV_per_atom": -1.483, "structure_is_by_analogy": true}, {"formula": "K2IrBr6", "space_group": "P4/mnc", "share_of_atoms": 0.333, "formation_energy_eV_per_atom": -1.089, "structure_is_by_analogy": true}], "energy_above_that_mixture_meV_per_atom": 7}, "notes_on_the_results": {"notes": ["The Ir ions lie on a symmetry axis and, by a rough count from the net moment, may have their d level partly filled. Uniform strains that split it led to no clearly lower state, but no run started from a Jahn–Teller distortion that alternates from ion to ion. So r²SCAN+rVV10 could have missed a gap that needs such a distortion, or an order of the orbitals or charges.", "Spin–orbit coupling's change in the states at the Fermi level is so large that it may come from a sharp peak in the density of states, and is then unreliable.", "Spin–orbit coupling takes its largest spin moment from 0.51 to 0.12 μB.", "With spin–orbit coupling, Ir's spin density can point many ways within each atom, and r²SCAN has no unique form for that. The run with it takes the locally collinear form, which follows the spin's direction at each point. The gap and Ir's spin can depend strongly on that choice, and on the code. The projected form, which is our DFT code's default and takes only the spin along one axis, tends to give narrower gaps, and the multicollinear form wider ones. None is known to be the most accurate. We haven't tested this form's energies or densities of states against another code."], "on_the_method": {"known_error": "On compounds with a large volume per atom in our tests, it missed measured formation enthalpies by 0.06 eV per atom and volumes by 1.7% on average. Its competing phases and elements may have used any of our builds. Put on one zero, their energies agreed within 0.13 meV per atom in nine of ten, but about one magnetic run in fifty ended in another state."}}, "run_times": {"relaxation_and_ground_state": ["The learned potential PET-MAD, first guess at the structure, which DFT may not use (9 atoms): 9 s on 4 vCPUs (AMD EPYC).", "Our DFT code, r²SCAN+rVV10 single point, 7 runs (9 atoms): from 7 s (5×5×5 k-mesh, light settings) to 12 s (5×5×5 k-mesh, spin-polarised, light settings) on 4 vCPUs (Intel Xeon), summing to 73 s.", "Our DFT code, r²SCAN+rVV10 single point, 9 runs (spin-polarised): from 5 s (9 atoms, 256 k-points, light settings) to 2.5 min (36 atoms, 128 k-points) on 16 vCPUs, summing to 4.9 min.", "Our DFT code, r²SCAN+rVV10 relaxation, 2 runs (spin-polarised): 19 s (9 atoms, 192 k-points, 5 steps) and 96 s (36 atoms, 48 k-points, 9 steps) on 16 vCPUs.", "Our DFT code, r²SCAN+rVV10 single point with band energies, 2 runs (9 atoms, 8×8×8 k-mesh, spin-polarised): 17 s (bands at 106 k-points) and 20 s (bands at 3 k-points) on 16 vCPUs (Intel Xeon).", "Our DFT code, r²SCAN+rVV10 single point (9 atoms, 75 k-points, with the density of states on a finer mesh, spin-polarised): 85 s on 4 vCPUs (Intel Xeon).", "Our DFT code, r²SCAN+rVV10+SOC single point (9 atoms, 75 k-points, with the density of states on a finer mesh): 2.9 min on 4 vCPUs (Intel Xeon).", "Together these used 2.4 vCPU-hours."]}}